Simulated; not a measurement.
{"formula": "Ti4Fe2Si5", "space_group": "Ibam", "property": "magnetocrystalline anisotropy and orbital moments", "method": {"name": "r²SCAN with spin–orbit coupling, in the projected form, by second variation, summed by tetrahedra, without the spins' canting", "program": "dft", "known_error": "On 20 ferromagnetic metals in our tests, given their measured structures and orders, it had the measured easy direction for 16 and the anisotropy constant within a factor of two for 10, but another order can reverse its sign. r²SCAN has no unique form for spins that can tilt. On 60 random magnets with small cells, in the DFT code but with smearing, older PAW data and coarser k-meshes, the spin–orbit part in its multicollinear form, which we trust less, differed from the projected form's by a median of 21%, and had the other sign for 6."}, "notes": ["The anisotropy is for 0 K, and includes the dipolar energy. We haven't tested the orbital moments against measurements.", "An element's sites are numbered as they come in the structure.", "The remaining notes are on the crystal's structure and ground state.", "r²SCAN puts the magnetic metals Cr, Fe and Co too low in energy beside many of their compounds, so one that has been made can seem unstable, most of all where that element is among its competing phases.", "r²SCAN can give a metal moments that are too large, or that the real one lacks, and can choose the wrong order."], "values": {"anisotropy_constant_MJ_per_m3": 0.028, "anisotropy_energy_meV_per_magnetic_atom": 0.013, "easy_axis": "a", "hard_axis": "b", "direction_is_clear_of_the_k_point_error": false, "orbital_moments_μB": {"spins along a": {"Ti1": -0.005, "Ti2": -0.002, "Fe": 0.045}, "spins along c": {"Ti1": -0.003, "Ti2": 0.001, "Fe": 0.046}}}, "structure": {"cell": {"a": 7.738, "b": 15.907, "c": 4.881}, "sites": [["Ti", "8j", 0.1097, 0.1409, 0], ["Ti", "8j", 0.2451, 0.4366, 0], ["Fe", "8g", 0, 0.3078, 0.25], ["Si", "4a", 0, 0, 0.25], ["Si", "8j", 0.0827, 0.5687, 0], ["Si", "8j", 0.2007, 0.7831, 0]], "relaxed_in": "r²SCAN", "starting_structure": "a calculated one from the Alexandria database"}, "ground_state": {"method": "r²SCAN", "program": "dft", "energy_above_hull_meV_per_atom": 44, "magnetic_order": "antiferromagnetic"}, "notes_on_the_results": {"notes": ["In the calculated order, spins are parallel out to 2.44 Å, and opposed in all of the Fe–Fe pairs at 4.28 Å and in none at 4.88 Å. The real crystal's pattern can be another.", "Spin–orbit coupling is added to the collinear state by second variation. In r²SCAN the spin moments within atomic spheres are Ti2 ±0.14, Fe ±2.36 μB.", "The easiest direction comes out as a. Spins along c cost 0.0130 meV per magnetic atom more, and along b, the hardest, 0.0151. The barrier between the first two is K = 0.0276 MJ/m³, to within about 0.0211 from the k-points and how they are summed. K is too near its error, so which direction is easier isn't settled.", "In meV per magnetic atom, the energy along c less that along a is made of +0.089 from spin–orbit coupling in second variation with smearing, −0.006 from removing the smearing and −0.071 from the dipolar fields between the atoms (without a sample's shape). Half the change in each element's spin–orbit energy is Ti −0.050, Fe +0.147, Si −0.010. That splits what two elements cause together equally between them, and would add up to the first part if second order were exact.", "Orbital moments are means over a site's atoms, projected on orthogonalised (Löwdin) atomic orbitals, in second variation, and positive where parallel to the atom's spin.", "The dipolar part is summed over the spin density of the run without spin–orbit coupling. It leaves out each atom's field on itself, taking an atom to be all the points that lie nearest to it. With touching spheres as the atoms, it would be −0.069 meV per magnetic atom, in place of −0.071.", "In its projected form, r²SCAN sees the spin density only along the direction that is being tested, so a tilt of the spins away from that direction has no exchange field. Symmetry lets the spins cant when they lie along some of these directions. The projected form leaves out the energy of that canting, which can exceed the whole anisotropy, and reverse its sign.", "The finest k-mesh has 1,080 points. The directions' energies are summed on it by tetrahedra, which have no smearing but converge more slowly with the k-mesh. The density, the spin and orbital moments and the elements' shares have a Gaussian smearing of 0.1 eV. The PAW data and the cutoff, of 561 eV, are the defaults of the DFT code."]}, "run_times": {"this_property": ["r²SCAN single point (22 atoms, 135 k-points, spin-polarised): 57 s on 8 vCPUs (Intel Xeon).", "NumPy and SciPy, dipolar sum over the spin density: 12 s on 8 vCPUs (Intel Xeon).", "r²SCAN single point with force-theorem magnetic anisotropy, continued from the converged state (22 atoms, 135 k-points, 1,080-point k-mesh for the non-self-consistent bands, spin-polarised): 8.9 min on 8 vCPUs (Intel Xeon).", "Together these used 80 vCPU-minutes."]}}